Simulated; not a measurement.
{"film": "amorphous InGaZnO₄ of low density (5.24 g/cm³)", "defect": "two H in an oxygen vacancy", "method": "Plane-wave PAW DFT in VASP 6.6.1, with the potentials In_d, Ga_d_GW, Zn, O and H, at 450 eV, in a periodic amorphous cell of about 72 metal atoms, made self-consistent at the one k-point (¼, ¼, ¼). Each run begins with a rough one in PBEsol, which in a charged cell gives a BRMIX warning, as it starts from neutral atoms. Every run is a single point at a structure that r²SCAN relaxed in our DFT code, in a cell that a learned potential had quenched. A defect's structure is a minimum from a search about one site. It needn't be the lowest there, nor its charge the stable one. The cell has one defect for about 100 O, and a uniform background cancels any charge. Its O are matched to the perfect film's by the least movement, which also names any vacant site, and a distance from the defect is from the nearest of that site and its H. r²SCAN and LAK are meta-GGAs, and HSE06 is a screened hybrid. A shift is a core electron's binding energy, as XPS sees it, less its element's mean in the perfect cell. An initial-state shift has no hole, and is that of the depth of r²SCAN's 1s level, for the metals too. A shift with the hole comes from the cost in total energy of taking an electron from one atom's O 1s, In 3d, Ga 2p or Zn 2p shell and out of the cell, while the valence electrons relax, without spin, and the atoms and the other core electrons are held. That cost less the 1s level's depth is set against its mean over eight O, or two atoms of that metal, drawn at random from the perfect cell, and the difference is added to the initial-state shift. A defect's cell is aligned with the perfect one on the levels of the half of the atoms that lie furthest from the defect. The atoms described are any hydroxyl's O, the nearest metal to any H on metal and, where electrons are trapped, the nearby metal or pair of metals whose spheres gain most s electrons in r²SCAN. Beside an H, those must also match the metals that hold the electrons in our DFT code. If that leaves no O or no metal, the most changed one is added, which is that within 4 Å whose 1s level the defect moves most, up or down. In, Ga and Zn count as bonded to O within 2.65, 2.35 and 2.5 Å, and to H within 2.45, 2.2 and 2.25, and H to O within 1.3.", "film's_making": "The film is modelled by 8 cubic, periodic and stoichiometric cells of 168 atoms, with no surface and no hydrogen of their own. A learned potential cooled each from a melt, at 10 K/ps from 1,900 to 700 K, in a swollen box that it then released, which left it less dense, with wider voids. r²SCAN relaxed the cells to zero pressure, though a cube keeps a shear stress of about 1 GPa, and aged them: it put a vacancy (neutral, and +2) or a proton at each O, or a hydride beside each metal atom, relaxed, undid that and relaxed again, and kept any form that was over 0.04 eV lower with no O–O or metal–metal bond. A wider search can still find lower ones. A sputtered or ALD film isn't made so, and its structure may differ.", "known_errors": "An initial-state shift can have the wrong sign beside a defect: in our first 450 or so defects, r²SCAN's hole added 0.4 to 1.0 eV at a hydroxyl, and took 0.3 to 1.0 eV from a metal with trapped electrons, 0.2 ± 0.1 from a hydride's metal and 0.1 ± 0.2 from an O beside a vacancy. Beside a charged defect that was alone, with no free carriers, the shifts would be roughly 0.2 eV higher for each positive charge and lower for each negative one, which can be 100% of them, and that isn't added. The few drawn atoms leave the zero of the shifts with a hole unsure by about 0.04 eV, or 8% of a shift of 0.5 eV. In five defects' cells, a cutoff of 600 eV or four k-points moved r²SCAN's shifts by at most 0.01 eV, or 2% of their mean size. Between gases, such shifts were within about 5% of those of PySCF with all electrons, though each metal had only two or three gases. No larger cell was tried, and no second code has repeated a film.", "lab_check": "Against hydroxyls' measured O 1s shifts in eight crystalline hydroxides and oxyhydroxides, r²SCAN's were 14% (0.16 eV) off on average, mostly too small, which passes our bar of 25%. LAK's and HSE06's were 12% off. In amorphous InGaZnO₄, ZnGa₂O₄ and ZnAl₂O₄, seven separations of O 1s from a metal's line, less the same in that metal's own oxide, were 92% (0.23 eV) off in r²SCAN, which misses that bar, though the sources themselves scatter by 0.1 to 0.3 eV. The shifts of metal–metal bonds in GaSe and InSe had the right sign and were 33% too small, but are too few for a test. No shift at a vacancy or a hydride was checked.", "series": "XPS shifts: pairs of H in oxygen vacancies in amorphous InGaZnO₄ of low density (5.24 g/cm³)", "cell": {"name": "cell 2, site 117", "atoms_with_no_defect": "In24 Ga24 Zn24 O96", "side_Å": 13.11, "film's_density_g/cm³": 5.24}, "charge": "0", "hydrogen_is": "two H on metals", "metals_about_the_vacant_site_in_the_perfect_film": "In2Zn2", "atoms_within_4_Å_of_the_defect_or_described_below,_by_their_numbers_in_this_cell,_xyz_in_Å": "the vacant site: 0.00 -0.09 -0.16; H 167: 0.00 0.00 0.00; H 168: 0.49 -2.07 -1.83; Zn 54: -0.86 -1.19 -2.00; Zn 65: 1.79 -1.08 -1.19; In 7: 0.20 1.51 0.93; In 4: -0.35 -1.75 1.19; O 104: -1.61 -2.29 -0.42; O 154: 2.93 -2.18 -2.65; O 156: 1.80 -1.78 0.60; O 74: 1.73 0.21 -2.68; In 21: -0.82 -4.28 -0.86; O 128: -1.07 0.65 -2.69; O 95: 1.17 -4.86 -1.20; O 72: -1.85 1.15 2.06; O 123: -2.16 -1.62 -3.31; O 106: -1.11 2.89 0.12; O 116: 2.02 2.39 0.42; O 147: 0.47 -1.05 2.95; Ga 46: 2.60 -0.92 -3.98; Ga 27: 0.50 1.57 -3.09; In 12: 2.17 -3.88 0.54; O 76: -1.80 -4.58 -2.68; O 135: 0.04 -3.85 1.17; Zn 69: 3.28 -4.01 -2.79; O 143: 0.86 1.99 2.81; Ga 47: 2.29 -1.29 2.65; O 85: -2.12 -1.94 2.39; O 134: 3.75 -0.05 -0.88; Ga 40: -2.66 2.57 1.15; Zn 53: 4.40 -1.94 -1.25; O 75: 3.35 0.23 2.15", "atoms": [{"line": "O 1s of atom 134", "is": "the most changed O within 4 Å", "neighbours_(and_how_many_O_each_metal_has)": "Ga at 1.90 Å (4 O), Ga at 1.90 Å (5 O), Zn at 2.03 Å (5 O), Zn at 2.23 Å (4 O)", "from_the_defect_Å": 3.82, "in_the_perfect_film": "Ga at 1.89 Å (4 O), Ga at 1.94 Å (4 O), Zn at 2.03 Å (4 O), Zn at 2.10 Å (5 O)", "moved_from_there_Å": 0.07, "initial-state_shift_in_r²SCAN_eV": 0.35, "of_which_the_change_from_the_perfect_film_eV": -0.35, "shift_with_the_hole_eV": {"r²SCAN": 0.45, "LAK": 0.44, "HSE06": 0.44}}, {"line": "In 3d of atom 7", "is": "the nearest metal to an H on metal", "neighbours": "O at 2.06, 2.07, 2.09 and 2.36 Å; H at 1.78 Å; nearest metal Zn at 2.97 Å", "from_the_defect_Å": 1.78, "in_the_perfect_film": "O at 2.05, 2.06, 2.06, 2.09 and 2.29 Å; nearest metal Zn at 2.96 Å", "moved_from_there_Å": 0.14, "initial-state_shift_in_r²SCAN_eV": 0.1, "of_which_the_change_from_the_perfect_film_eV": 0.46, "shift_with_the_hole_eV": {"r²SCAN": -0.01, "LAK": -0.03, "HSE06": -0.04}}, {"line": "Zn 2p of atom 54", "is": "the nearest metal to an H on metal", "neighbours": "O at 1.90, 1.98 and 2.06 Å; H at 1.62 Å; nearest metal Zn at 2.77 Å", "from_the_defect_Å": 1.62, "in_the_perfect_film": "O at 1.94, 1.99, 1.99 and 2.02 Å; nearest metal Ga at 2.80 Å", "moved_from_there_Å": 0.7, "initial-state_shift_in_r²SCAN_eV": 0.33, "of_which_the_change_from_the_perfect_film_eV": 0.4, "shift_with_the_hole_eV": {"r²SCAN": -0.04, "LAK": -0.12, "HSE06": -0.06}}], "other_atoms_within_4_Å": {"columns": "the atom (and its neighbours), its distance from the defect in Å, its initial-state shift in r²SCAN, and the change in that from the perfect film, in eV", "rows": ["Zn 65 (4 O and 1 H, was 4 O) 1.76 0.60 0.45", "In 4 (5 O and 1 H, was 6 O) 2.14 -0.12 0.46", "O 104 (In3Zn) 2.54 -0.04 0.12", "O 154 (GaZn3, was GaZn2) 2.58 0.31 0.34", "O 156 (In2GaZn) 2.59 0.07 0.20", "O 74 (Ga3Zn, was Ga2Zn) 2.73 0.31 0.20", "In 21 (5 O) 2.75 -0.03 0.04", "O 128 (Ga2Zn) 2.85 -0.36 0.25", "O 95 (In2Ga) 2.94 -0.05 -0.05", "O 72 (In2GaZn) 2.99 0.03 -0.06", "O 123 (InGaZn) 3.07 -0.53 -0.02", "O 106 (InGa2) 3.10 0.04 0.02", "O 116 (InGaZn) 3.16 -0.14 -0.09", "O 147 (InGaZn) 3.17 -0.28 0.13", "Ga 46 (4 O) 3.22 0.06 0.26", "Ga 27 (4 O) 3.41 0.25 0.08", "In 12 (6 O, was 5 O) 3.42 -0.01 0.10", "O 76 (In2Zn) 3.50 -0.45 0.06", "O 135 (In4) 3.52 -0.27 0.03", "Zn 69 (4 O) 3.53 0.55 0.12", "O 143 (In2Zn) 3.55 -0.74 0.00", "Ga 47 (5 O) 3.73 -0.03 0.09", "O 85 (In2Zn2) 3.74 -0.27 0.03", "Ga 40 (4 O) 3.87 0.02 -0.04", "Zn 53 (5 O) 3.95 0.07 0.07", "O 75 (InGa2, was InGa2Zn) 3.98 0.24 -0.06"]}, "initial-state_shifts_in_r²SCAN_of_the_cell's_95_O": {"mean_change_from_the_perfect_film_of_the_17_within_4_Å_eV": 0.04, "greatest_eV": {"here": 1.02, "at_the_same_sites_in_the_perfect_film": 0.97}, "number_over_+0.8_eV": {"here": 1, "at_the_same_sites_in_the_perfect_film": 1}}, "mean_seconds_for_one_hole_on_16_vCPUs,_with_the_last_two_starting_from_r²SCAN's_orbitals": {"the start in PBEsol": 289, "r²SCAN": 513, "LAK": 730, "HSE06": 3239}, "run_times": ["r²SCAN ground state, with core levels and field gradients, in VASP, 2 runs (168 to 169 atoms): 457 to 1,088 s each on 16 vCPUs (AMD EPYC, Intel Xeon).", "single points with a core hole in r²SCAN, then LAK, then HSE06, in VASP, 3 runs (169 atoms): 3,642 to 5,666 s each on 16 vCPUs (AMD EPYC, Intel Xeon).", "LAK ground state, with core levels and field gradients, in VASP (169 atoms): 920 s on 16 vCPUs (AMD EPYC).", "HSE06 ground state, with core levels and field gradients, in VASP (169 atoms): 2,711 s on 16 vCPUs (Intel Xeon)."]}